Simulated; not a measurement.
{"property": "migration barrier, by several methods", "host": "ZnS", "host_structure": "zinc-blende", "defect": "interstitial Ca", "charge": 2, "unpaired_electrons": 0, "definition": "The highest point of the lowest path that was found on which the guest can travel without end in at least one direction, counted from the defect's lowest form (a form is a relaxed local minimum), at a fixed charge and spin. As for diffusion in equilibrium, the path needn't pass through that form, though a guest that starts there has to get out of it first. The guest may take a host atom's site while that atom stays beside it (within 3.3 Å for the lowest form, unless the path has a lower one, and about 4.7 Å on the way, or 0.3 Å more in the larger cell). It leaves out the energy to form the defect, and any trapping at others. That path is r²SCAN's, for travel in all three dimensions. Only this charge was tried. It needn't be the stable one at a given Fermi level.", "in_every_method": "The structures are r²SCAN's, in fixed supercells on the host's r²SCAN lattice, and the other methods' values are at those. A method shares the doubts of those that it builds on. There is no zero-point, thermal or spin–orbit term, and the two functionals have no added dispersion term. The values are for supercells with no spin polarisation, and a state with opposite moments on two parts of the defect can be lower. A charged cell has a uniform background, and no correction, which would nearly cancel in a barrier.", "check_against_measurements": "Only the two functionals were set against measurements of anything like this defect. The search can miss a lower form or path, which no later method would mend, and a measured barrier can include trapping or be along a harder direction.", "methods": [{"method": "r²SCAN", "program": "dft", "how": "Plane-wave PAW DFT, on the host's r²SCAN lattice, with the supercell fixed and all atoms free. Forms were relaxed from many starts and joined by climbing-image elastic bands, in r²SCAN at 420 eV, in 64 sites with 2×2×2 k-points. The search then went on from its low forms and hops in 216 sites with one mean-value k-point. In all it took 49 relaxations and 20 bands in r²SCAN. r²SCAN's barrier is from single points on the deciding structures, at 520 eV with 2×2×2 k-points. Those runs were made earlier, and aren't among the times below.", "known_error": "It missed 10 loosely measured barriers of interstitials, most in nitrides, by 0.43 eV on average (at worst 1.15 too low).", "barrier_eV": 0.8}, {"method": "HSE06", "program": "dft", "how": "r²SCAN's value, plus the change from r²SCAN to HSE06 in self-consistent single points, in 64 sites at 520 eV with 2×2×2 k-points.", "known_error": "With its own structures it did about as well as r²SCAN on those.", "barrier_eV": 0.79}, {"method": "RPA+ on r²SCAN's orbitals", "program": "dft", "how": "r²SCAN's value, plus the change from r²SCAN to exact exchange with random-phase correlation and a local short-range correction, evaluated once on r²SCAN's orbitals. That is for the whole cell of 64 sites at 500 eV, without the cores' correlation, at the one k-point (½, ½, 0).", "known_error": "It wasn't checked on this sort of defect, and was no nearer than r²SCAN to other guests' measured barriers. Another k-point moved its change by up to 0.24 eV in a test with a small gap, and by 0.03 or less in four others.", "barrier_eV": 0.83, "each_run_with_its_scf": ["17.0 minutes on 32 vCPUs, with 18 GiB", "16.3 minutes on 32 vCPUs, with 18 GiB"]}, {"method": "RPA+ on HSE06's orbitals", "program": "dft", "how": "HSE06's value, plus the change from HSE06 to exact exchange with random-phase correlation and a local short-range correction, evaluated once on HSE06's orbitals. That is for the whole cell of 64 sites at 500 eV, without the cores' correlation, at the one k-point (½, ½, 0).", "known_error": "It wasn't checked on this sort of defect, and was no nearer than r²SCAN to other guests' measured barriers. Other k-points moved its change by up to 0.05 eV in five hops in Si and Ge.", "barrier_eV": 0.82, "each_run_with_its_scf": ["20.5 minutes on 32 vCPUs, with 24 GiB", "20.0 minutes on 32 vCPUs, with 24 GiB"]}, {"method": "CCSD(T) embedded in RPA+", "program": "dft", "how": "The value in RPA+ on HSE06's orbitals, plus the change when coupled cluster with singles, doubles and perturbative triples replaces it for a region around the defect, in the same cell and at the same k-point. It keeps about 8 to 11 virtual natural orbitals for each occupied one, with an MP2 correction for more. The rest of the crystal stays in RPA+.", "known_error": "It wasn't checked on this sort of defect, and was no nearer than r²SCAN to other guests' measured barriers. A larger region or more virtual orbitals moved it by up to 0.03 eV in five simple closed-shell hops.", "why_null": "It wasn't run, since a region of whole shells, with all the nearest neighbours of the atoms that change, would have over about 48 occupied orbitals, the limit that was set for these machines' memory.", "barrier_eV": null}], "structures": {"about": "r²SCAN's places in the smaller cell, in Å, of the atoms near the change, at the minimum and then at the saddle, where like atoms are paired by nearness. The saddle needn't lie beside the minimum, so the arrows needn't show a single hop, and an atom's periodic image may be nearer to the guest than the place that is shown.", "unit_cell_ang": [[5.389, 0.0, 0.0], [0.0, 5.389, 0.0], [0.0, 0.0, 5.389]], "supercell_ang": [[0.0, -10.778, 0.0], [-10.778, 0.0, 0.0], [0.0, 0.0, -10.778]], "atoms": ["Ca 0.00 0.00 0.00 → 1.37 0.74 0.74", "S 2.71 0.00 0.00 → 3.20 -0.45 -0.45", "Zn 1.55 1.56 1.56 → 0.10 2.51 2.51", "S 2.82 2.82 2.82 → 2.56 2.61 2.61", "Zn 4.06 -1.37 1.37 → 4.20 -1.47 1.36", "Zn 4.06 1.37 -1.37 → 4.20 1.36 -1.47", "Zn 1.56 -1.56 -1.56 → 1.44 -1.53 -1.53", "S 0.00 2.71 0.00 → -0.14 2.82 0.04", "S 0.00 0.00 2.71 → -0.14 0.04 2.82", "Zn 1.32 4.09 4.09 → 1.44 4.12 4.12", "Zn -1.37 4.06 1.37 → -1.53 4.26 1.33", "Zn -1.37 1.37 4.06 → -1.53 1.33 4.26", "Zn -1.56 -1.56 1.56 → -1.44 -1.36 1.35", "Zn -1.56 1.56 -1.56 → -1.44 1.36 -1.36", "S 0.00 0.00 -2.71 → 0.04 0.02 -2.62", "S 0.00 -2.71 0.00 → 0.04 -2.62 0.02", "S -2.71 0.00 0.00 → -2.72 0.00 0.00", "S -2.70 2.70 2.70 → -2.67 2.72 2.72", "S 0.00 5.39 2.69 → 0.01 5.38 2.71", "S 0.00 2.69 5.39 → 0.01 2.71 5.38", "S 5.39 0.00 -2.69 → 5.48 -0.02 -2.79", "S 5.39 -2.69 0.00 → 5.48 -2.79 -0.02"]}, "run_times": ["r²SCAN single point, in the DFT code, 2 runs (65 atoms): 21 to 22 s each on 16 vCPUs (AMD EPYC).", "HSE06 single point, in the DFT code, 2 runs (65 atoms): 91 to 111 s each on 16 vCPUs (AMD EPYC).", "RPA+ single point on r²SCAN's orbitals, in the DFT code, 2 runs (65 atoms): 981 to 1,023 s each on 32 vCPUs (AMD EPYC).", "RPA+ single point on HSE06's orbitals, in the DFT code, 2 runs (65 atoms): 1,200 to 1,232 s each on 32 vCPUs (AMD EPYC)."]}